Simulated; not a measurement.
{"formula": "HgPdCl6", "space_group": "P-31c", "property": "relaxed structure and formation energy", "method": {"name": "r²SCAN+rVV10", "program": "dft", "known_error": "On layered crystals in our tests, it missed measured formation enthalpies by 0.08 eV per atom and volumes by 1.9% on average. Its competing phases and elements may have used any of our builds. Put on one zero, their energies agreed within 0.13 meV per atom in nine of ten, but about one magnetic run in fifty ended in another state."}, "notes": ["A learned potential took the relaxation's first steps, and DFT finished it. No distortion of lower symmetry was looked for, except any that an order of spins or orbitals brings, so the crystal may be unstable against one.", "The values with spin–orbit coupling rest on a further run, with no atom moved. All the others leave it out.", "The hull is built from a list of measured and predicted phases of these elements, in the same method. Most of those were relaxed by a learned potential and then loosely by DFT, which in a few left the potential's cell as it was.", "In our tests the cohesive energies of 22 transition metals missed by 0.4 eV per atom on average, and a compound carries its elements' errors in proportion.", "Through its 6 Cl, Hg shares edges with 3 Pd. Through its 6 Cl, Pd shares edges with 3 Hg.", "In our tests on compounds of Rh, Ir, Pd, Pt or Au with oxygen or a halogen, the gap in r²SCAN+rVV10 was typically 30 to 50% narrower than HSE06's, which may itself be too wide."], "structure": {"cell": {"a": 6.429, "c": 11.168}, "sites": [["Hg", "2a", 0, 0, 0.25], ["Pd", "2c", "1/3", "2/3", 0.25], ["Cl", "12i", 0.0392, 0.3744, 0.1275]], "relaxed_in": "r²SCAN+rVV10", "before_relaxation": {"source": "a guess, made by putting other elements into another crystal's structure, and relaxing or resizing it with learned potentials", "space_group": "C2/c", "cell": {"a": 6.479, "b": 11.236, "c": 11.6, "beta": 90.45}, "sites": [["Hg", "4e", 0, 0.0001, 0.25], ["Pd", "4e", 0, 0.333, 0.25], ["Cl", "8f", 0.1468, 0.1879, 0.3689], ["Cl", "8f", 0.1467, 0.4783, 0.3686], ["Cl", "8f", 0.2108, 0.1669, 0.8685]]}}, "values": {"formation_energy_eV_per_atom": -0.692, "energy_above_hull_meV_per_atom": 6, "cohesive_energy_eV_per_atom": 2.32, "band_gap_eV": 1.34, "gap_is_direct": false, "least_direct_gap_eV": 1.36, "density_g_per_cm3": 4.32, "volume_Å3_per_atom": 24.99, "magnetic_order": "none", "formation_energy_with_spin_orbit_eV_per_atom": -0.688, "band_gap_with_spin_orbit_eV": 1.31, "least_direct_gap_with_spin_orbit_eV": 1.32, "dimensions_of_bonding": 2, "is_polar": false, "nearest_neighbours_Å": {"Pd–Cl": 2.33, "Hg–Cl": 2.67}, "neighbours": {"Hg": "6 Cl at 2.67 Å [HgCl₆ octahedron, angles 77 to 96°]", "Pd": "6 Cl at 2.33 Å [PdCl₆ octahedron]", "Cl": "1 Pd at 2.33 Å and 1 Hg at 2.67 Å (Pd–Cl–Hg 96°)"}, "shortest_distances_of_other_pairs_Å": {"Hg–Pd": 3.71}, "lowest_mixture_of_other_formulas": [{"formula": "PdCl3", "space_group": "C2/c", "share_of_atoms": 0.5, "formation_energy_eV_per_atom": -0.661, "structure_is_by_analogy": true}, {"formula": "HgCl2", "space_group": "Pnma", "share_of_atoms": 0.375, "formation_energy_eV_per_atom": -0.845, "structure_is_from": "the Materials Project"}, {"formula": "Cl2", "space_group": "Cmce", "share_of_atoms": 0.125, "formation_energy_eV_per_atom": -0.207, "structure_is_from": "the Materials Project"}], "energy_above_that_mixture_meV_per_atom": -19}, "notes_on_the_results": {"notes": ["The crystal's relaxation began in space group C2/c with 16 atoms in the primitive cell, and ended within 0.03 Å of the higher symmetry of space group P-31c.", "The strongest bonds, judged by their lengths, form layers, and the shortest contact between those is Cl–Cl at 3.43 Å.", "The formation energy is relative to solid Hg, fcc Pd (ferromagnetic in r²SCAN+rVV10, unlike the real metal; the moments lower that metal by about 10 meV per Pd atom) and Cl₂ molecules.", "The crystal lies 6 meV per atom above another structure of this formula, one from our own calculations in space group P4_2/m. That structure has a formation energy of −0.698 eV per atom and 23.5 Å³ per atom, and is listed with 16 atoms in its primitive cell. On its own mesh of k-points, that structure's gap is 1.6 eV in r²SCAN+rVV10.", "No moments survive from a start with parallel spins.", "The band gap is indirect, from a point near k = (0.23, 0.23, 0.42) to a point near k = (0.44, −0.22, 0.34). At their nearest, the two edges' k-points lie 0.14 Å⁻¹ apart. The least direct gap lies at a point near k = (0.54, −0.27, 0.42). Here k is in the reciprocal axes of the conventional cell."]}, "run_times": {"relaxation_and_ground_state": ["The learned potential PET-MAD, first guess at the structure, which DFT may not use (16 atoms): 9 s on 4 vCPUs (AMD EPYC).", "r²SCAN+rVV10 single point, 2 runs (16 atoms): 9 s (18 k-points) and 21 s (24 k-points, spin-polarised) on 4 vCPUs (Intel Xeon).", "r²SCAN+rVV10 relaxation, 2 runs (16 atoms): 14 s (24 k-points, 7 steps) and 33 s (108 k-points, 2 steps) on 16 vCPUs (Intel Xeon).", "r²SCAN+rVV10 single point with band energies, 3 runs (16 atoms, 24 k-points): from 7 s (bands at 56 k-points) to 12 s (bands at 76 k-points) on 16 vCPUs, summing to 30 s.", "r²SCAN+rVV10+SOC single point with band energies (16 atoms, 18 k-points, bands at 14 k-points): 19 s on 16 vCPUs (Intel Xeon).", "Together these used 28 vCPU-minutes."]}}